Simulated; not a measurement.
{"formula": "ZnIn2SnP4", "space_group": "I-42m", "property": "elastic stiffness", "method": {"name": "r²SCAN, from the stresses under strains of about 1% with the atoms relaxed, at 0 K", "program": "dft", "known_error": "In our tests of r²SCAN on semiconductors and insulators without moments, the bulk modulus was typically 6% from the measured one (167 crystals), and the shear modulus 4%, mostly too high (57)."}, "notes": ["The constants are the independent ones, in Voigt's notation, with x along a and y in the plane of a and b.", "The first three moduli are a polycrystal's, as Hill's means of Reuss's and Voigt's bounds, and they give the sound speeds and the Debye temperature. The hydrostatic bulk modulus is a single crystal's, in the limit of zero pressure. The minimum conductivity is Cahill's estimate of what vibrations alone would carry in the same solid fully disordered, at high temperature, and isn't the crystal's.", "An elastically stable crystal can still have unstable vibrations.", "The values leave out spin–orbit coupling."], "structure": {"cell": {"a": 5.775, "c": 11.588}, "sites": [["Zn", "2a", 0, 0, 0], ["In", "4d", 0, 0.5, 0.25], ["Sn", "2b", 0, 0, 0.5], ["P", "8i", 0.2401, 0.2401, 0.1189]], "relaxed_in": "r²SCAN", "starting_structure": "a calculated one, made by putting other elements into a structure from the Materials Project or the Crystallography Open Database and relaxing it with the learned potential PET-OMat"}, "values": {"bulk_modulus_GPa": 70.6, "shear_modulus_GPa": 38.2, "young_modulus_GPa": 97.1, "poisson_ratio": 0.27, "elastically_stable": true, "elastic_constants_GPa": {"C11": 103, "C12": 53.4, "C13": 54.0, "C33": 106, "C44": 50.7, "C66": 50.2}, "density_g_per_cm3": 4.62, "hydrostatic_bulk_modulus_GPa": 70.6, "bulk_modulus_bounds_GPa": [70.6, 70.6], "shear_modulus_bounds_GPa": [36.0, 40.4], "universal_anisotropy_index": 0.6, "bulk_over_shear_modulus": 1.85, "young_moduli_along_x_y_z_GPa": [66.9, 66.9, 68.8], "linear_compressibilities_along_x_y_z_per_TPa": [4.82, 4.82, 4.52], "longitudinal_sound_speed_km_per_s": 5.13, "transverse_sound_speed_km_per_s": 2.88, "mean_sound_speed_km_per_s": 3.2, "debye_temperature_K": 330, "minimum_lattice_thermal_conductivity_W_per_m_K": 0.72}, "ground_state": {"method": "r²SCAN", "program": "dft", "energy_above_hull_meV_per_atom": 8, "magnetic_order": "none"}, "notes_on_the_results": {"notes": ["The remaining notes are on the crystal's structure and ground state.", "At its size, the gap in r²SCAN is typically 20 to 40% too narrow, by our tests, and can be under half the real one."]}, "run_times": {"this_property": ["r²SCAN relaxation in a fixed cell for the elastic constants, 2 runs (8 atoms, 5×5×5 k-mesh): 19 s (6 steps) and 21 s (5 steps) on 16 vCPUs (AMD EPYC).", "r²SCAN relaxation in a fixed cell for the elastic constants, 2 runs (8 atoms, 5×5×5 k-mesh): 37 s (6 steps) and 41 s (7 steps) on 4 vCPUs (AMD EPYC).", "Together these used 16 vCPU-minutes."]}}